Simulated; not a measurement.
{"formula": "Cu2HgSiTe3Se", "space_group": "Cm", "property": "electronic permittivity and Born charges", "method": {"name": "HSE06 perturbation theory, with the ions held, on the structure from r²SCAN+rVV10", "program": "dft", "known_error": "In our tests of HSE06 on 19 crystals without moments, the electronic permittivity was typically 2% from the measured one, and at worst 35% too low."}, "notes": ["The structure's stability wasn't tested in HSE06.", "The remaining notes are on the crystal's structure and ground state.", "r²SCAN+rVV10 puts Cu's and Ag's filled d levels too high, so such a compound's gap is typically 0.6 to 1.1 eV too narrow, and can close.", "With spin–orbit coupling a gap in r²SCAN+rVV10 is usually too narrow, so it needn't be nearer the real one than the gap without."], "caution": "Some of these results are doubtful; see the notes after them.", "values": {"electronic_permittivity": null, "refractive_index": null, "principal_refractive_indices": null, "birefringence": null, "reflectance_below_the_gap": null, "electronic_polarisability_Å3_per_formula_unit": null, "electronic_permittivity_tensor": null, "born_charges_e": null}, "structure": {"cell": {"a": 8.51, "b": 8.543, "c": 7.121, "beta": 126.05}, "sites": [["Cu", "4b", 0, 0.2365, 0], ["Hg", "2a", 0.5011, 0, 0.4891], ["Si", "2a", 0.0069, 0, 0.4757], ["Te", "2a", 0.6368, 0, 0.2091], ["Te", "4b", 0.1328, 0.2275, 0.7585], ["Se", "2a", 0.0989, 0, 0.2275]], "relaxed_in": "r²SCAN+rVV10", "starting_structure": "a calculated one from the Open Quantum Materials Database"}, "ground_state": {"method": "r²SCAN+rVV10", "program": "dft", "energy_above_hull_meV_per_atom": 23, "magnetic_order": "none"}, "notes_on_the_results": {"notes": ["The numbers that follow are only as calculated, and are too unsure to count as results. The response to a field didn't converge with the k-points of our usual mesh, and no finer one was run.", "Electronic permittivity ε∞, with the ions held: 9.81 along b, and from 8.98 to 9.07 in the plane of a and c, with a mean of 9.28. Well below the gap and above the vibrations, the mean gives a refractive index of 3.047, and the birefringence is 0.135.", "Born charges in e, as means over directions: Cu +0.88, Hg +2.83 (principal values +2.22, +3.13 and +3.15), Si +2.26, Te1 −1.54 (principal values −2.35, −1.19 and −1.07), Te2 −1.56 (principal values −2.38, −1.43 and −0.86), Se −2.20 (principal values −3.18, −1.90 and −1.53).", "Where the gap without exact exchange is narrow or closed, as it is here, HSE06's electronic permittivity can be far off.", "Spin–orbit coupling closes the gap in r²SCAN+rVV10, so these values, which leave it out, may be far off."]}, "run_times": {"this_property": ["HSE06 single point (8 atoms, 36 k-points): 25 s on 16 vCPUs (AMD EPYC).", "HSE06 DFPT permittivity and Born charges with their ground state (8 atoms, 36 k-points): 23 min on 16 vCPUs (AMD EPYC).", "Together these used 6.2 vCPU-hours."]}}